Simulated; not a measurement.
{"formula": "SiTe2", "space_group": "P-3m1", "property": "lattice thermal conductivity", "of": {"temperature_K": 600}, "method": {"name": "the phonons' Boltzmann equation with three-phonon, four-phonon and isotope scattering but none by electrons, and wave-like tunnelling between branches, on forces from r²SCAN+rVV10", "program": "The DFT code, phono3py 4.13 and FourPhonon 1.3, with our own scripts for the force constants", "known_error": "In our tests near 300 K, some in PBEsol, crystals that were too anharmonic for this method or had imaginary modes came out at 0.3 to 4 times the measured value."}, "notes": ["The supercells' electrons are smeared by 0.2 eV, which weakens any anomaly that comes from the Fermi surface.", "Wavevectors q are in the reciprocal axes of the conventional cell.", "The values leave out spin–orbit coupling.", "The remaining notes are on the crystal's structure and ground state.", "A real form can lie above another if it is made at high pressure or temperature. DFT can also misrank two forms, as r²SCAN puts rutile above anatase, and hcp Co above bcc."], "caution": "Some of these results are doubtful; see the notes after them.", "values": {"conductivity_W_per_m_K": null}, "structure": {"cell": {"a": 3.788, "c": 6.74}, "sites": [["Si", "1a", 0, 0, 0], ["Te", "2d", "1/3", "2/3", 0.2386]], "relaxed_in": "r²SCAN+rVV10", "starting_structure": "a calculated one from the Materials Project"}, "ground_state": {"method": "r²SCAN+rVV10", "program": "dft", "energy_above_hull_meV_per_atom": 121, "magnetic_order": "none"}, "notes_on_the_results": {"notes": ["The conductivity isn't settled, since in displacements as large as thermal motion's at 600 K the cubic forces are 34.6% of the harmonic ones, and we trust force constants of the lattice at rest only up to 30%. The fitted force constants give no imaginary phonon.", "Its phonons' widths are on average 9.2% of their frequencies, where we trust this perturbation theory only up to 8%. The solution itself came to 2.93 W/(m K), as a mean over directions. That and the figures below may be far off, and count as no values. In our tests, crystals that were too anharmonic mostly came out at 0.4 to 0.9 times their measured conductivities, but CuI at 4 times. The force constants were fitted to the forces in 96 randomly displaced supercells, without the long-range forces of Born charges, which need a gap.", "By direction, the solution came to 4.02 W/(m K) in the plane of a and b, and 0.76 along c. Across weak bonds the value is the least sure: in three layered crystals, other random supercells moved it by 11 to 24%, and the ratio of the best direction to the worst by up to 37%.", "In r²SCAN+rVV10 the crystal has no gap, or one of under 0.1 eV. Heat that electrons carry, which is most of a good metal's, is left out, and so is their scattering of phonons. In our test, InAs, InSb and black phosphorus, whose calculated gaps are under 0.1 eV, came within 13% of their measured conductivities. Cu, TiC and θ-TaN came within 15% of the lattice's part in published calculations that have that scattering, but W was 4 times as high. Al was about 2 to 3.5 times as high as published even without it. TiN, HfN, TaC and NbC, which were checked for their high values, were 4 to 9 times as high as published lattice parts.", "The heat capacity is 1.46 MJ/(m³ K). In displacements as large as classical thermal motion's, the cubic forces are 35% of the harmonic ones. The strongest bonds set that figure, which says little of a loosely held atom. Over all the modes, most of which carry little heat, the phonons' widths are on average 9.2% of their frequencies. Four-phonon collisions make 13% of the scattering of those that carry the heat.", "Half of the heat is carried by phonons below 49 cm⁻¹, and nine tenths below 92, in a spectrum that reaches 317 and whose widest gap runs from 147 to 203. Half is carried by free paths of over 13 nm, in modes that hold 3.6% of the heat capacity. Half is carried by phonons that are faster than 2.0 km/s, and half by those that live longer than 6.0 ps. These medians follow whichever modes still carry the heat, so more scattering can raise them. Those figures are of the mean over directions. In the worst one, half of the heat is carried by modes that hold 0.07% of the heat capacity, and the carriers' velocities have a median component that way of 1.4 km/s, and their lifetimes a median of 41 ps. In the best, those are 2.6%, 1.7 km/s and 5.6 ps.", "By frequency, in steps of 20 cm⁻¹ from zero, the shares of the heat are 16, 25, 23, 20, 10 and 4%, with 3% above 120. By branch, counted from the lowest at each wavevector, the first 6 carry 23, 35, 35, 2, 2 and 1%, and the other 3 together 2%.", "These are the 8 modes with the largest shares of the heat on this mesh of 5,733 wavevectors, each with its number of equivalent wavevectors, its frequency, speed and lifetime, and their joint share: branch 3 at q = (1/21, 0, 0), ×6, 19 cm⁻¹, 4.0 km/s, 41 ps, 2.5%; branch 3 at q = (0, 0, 1/13), ×2, 9 cm⁻¹, 2.4 km/s, 380 ps, 2.2%; branch 3 at q = (1/21, 0, 1/13), ×6, 20 cm⁻¹, 3.8 km/s, 45 ps, 2.0%; branch 3 at q = (0, 1/21, 1/13), ×6, 20 cm⁻¹, 3.8 km/s, 30 ps, 1.3%; branch 3 at q = (1/21, 1/21, 1/13), ×12, 33 cm⁻¹, 3.7 km/s, 18 ps, 1.2%; branch 2 at q = (1/21, 0, 0), ×6, 9 cm⁻¹, 1.9 km/s, 66 ps, 1.0%; branch 3 at q = (1/21, 1/21, 2/13), ×12, 34 cm⁻¹, 3.5 km/s, 16 ps, 0.9%; branch 2 at q = (0, 1/21, 1/13), ×6, 10 cm⁻¹, 1.8 km/s, 88 ps, 0.9%. The modes nearest Γ also stand for the longer waves that the mesh misses, so their shares, and those of the lowest frequencies, depend on the mesh.", "It would be 17% higher without four-phonon scattering, 1% higher with one isotope of each element, and 8% lower by relaxation times, which treat every collision as resisting the flow. Tunnelling between modes gives 3% of it, or 0.10 W/(m K), which is left out of the shares of the heat above. Tunnelling isn't calculated again for any figure in grains, with one isotope or without four-phonon scattering. Our own correction for the longest sound waves, which phono3py's mesh samples poorly, gives 5% of the conductivity. In grains of 100 nm, whose walls scatter every phonon, it is 2.32 W/(m K), or 79% as much.", "At 600 K its phonons are strongly damped. Heat then also shifts their frequencies, which is left out, and can change the value by a third or more.", "A separate calculation of its harmonic spectrum, by frozen waves, found no imaginary mode at its own wavevectors.", "The remaining notes are on the crystal's structure and ground state.", "The crystal lies 121 meV per atom above another structure of this formula, one built by analogy with a form of SiS₂, in space group P2_1/c, whose strongest bonds, judged by their lengths, form a three-dimensional network."]}, "run_times": {"this_property": ["Drawing of randomly displaced supercells: 1 s on 4 vCPUs (AMD EPYC).", "r²SCAN+rVV10 single point, 100 runs: from 8 s (24 atoms, 24 k-points) to 43 s (21 atoms, 56 k-points) on 16 vCPUs, summing to 26 min.", "phono3py and FourPhonon, phonon Boltzmann transport with three-phonon scattering and randomly sampled four-phonon processes, after a fit of force constants to given forces (3 atoms, 5,733 three-phonon q-points): 5.6 min on 16 vCPUs (AMD EPYC).", "Together these used 8.4 vCPU-hours."]}}